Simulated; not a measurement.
{"formula": "NaMnCl3", "space_group": "R-3", "property": "dielectric response", "method": {"name": "r²SCAN+U (U = 1.7 eV on Mn) finite displacements for the vibrations and the Born charges, by forces and Berry phases, and HSE06 perturbation theory for the electronic permittivity, at 0 K, in its magnetic order", "program": "dft", "known_error": "In our tests of this method on magnetic insulators in which HSE06 gave a value, most of them with a U, the electronic permittivity was typically 5% from the measured one (12 crystals, whose mean errors reached 10%), and the static one typically 7% (15, many measured at room temperature, whose mean errors reached 21%)."}, "notes": ["Perturbation theory here doesn't take r²SCAN with spin, so the electronic permittivity is HSE06's, on the same structure.", "The indices and the reflectance, at normal incidence, hold well below the gap and above the vibrations, and the polarisability is by Clausius and Mossotti's relation. A single permittivity is a mean over directions, and the single index and the reflectance follow from the mean electronic permittivity. The principal indices are listed lowest first, and the birefringence is their spread.", "Tensors have x along a and y in the plane of a and b, and a Born tensor is that of the atom at its site's listed position, with a row for each direction of the field.", "The listed frequencies are harmonic, at Γ and transverse, with each degenerate set given once. Stability away from Γ wasn't calculated.", "The remaining notes are on the crystal's structure and ground state.", "In our tests on five chlorides and bromides, the gap in r²SCAN with a U was up to 1.5 eV too narrow.", "r²SCAN+U can choose the wrong magnetic order, or give one to a crystal that really has none."], "caution": "The crystal's structure or ground state is in some doubt; see the notes after the results.", "values": {"static_permittivity": 6.73, "electronic_permittivity": 2.79, "ionic_permittivity": 3.93, "refractive_index": 1.67, "principal_refractive_indices": [1.646, 1.684, 1.684], "birefringence": 0.038, "reflectance_below_the_gap": 0.063, "electronic_polarisability_Å3_per_formula_unit": 10.5, "static_permittivity_tensor": [[6.85, 0, 0], [0, 6.85, 0], [0, 0, 6.48]], "electronic_permittivity_tensor": [[2.84, 0, 0], [0, 2.84, 0], [0, 0, 2.71]], "born_charges_e": [{"site": "Na", "mean": 1.17, "tensor": [[1.11, 0.04, 0], [-0.04, 1.11, 0], [0, 0, 1.31]]}, {"site": "Mn", "mean": 2.24, "tensor": [[2.42, -0.02, 0], [0.02, 2.42, 0], [0, 0, 1.88]]}, {"site": "Cl", "mean": -1.14, "tensor": [[-1.31, -0.24, 0.2], [-0.23, -1.04, -0.17], [0.22, -0.19, -1.06]]}], "infrared_active_frequencies_cm-1": [106, 114, 136, 176, 186, 196, 224, 233], "permittivity_that_each_adds": [0.52, 0.66, 0.19, 0.49, 0.56, 1.26, 0.15, 0.1], "other_optical_frequencies_cm-1": [88, 91, 109, 124, 144, 158, 185, 212, 240, 242], "highest_polar_longitudinal_frequency_cm-1": 279}, "structure": {"cell": {"a": 6.601, "c": 18.607}, "sites": [["Na", "6c", 0, 0, 0.1471], ["Mn", "6c", 0, 0, 0.3405], ["Cl", "18f", 0.0111, 0.3707, 0.9222]], "relaxed_in": "r²SCAN+U (U = 1.7 eV on Mn)", "starting_structure": "a measured one from the Crystallography Open Database"}, "ground_state": {"method": "r²SCAN+U", "program": "dft", "energy_above_hull_meV_per_atom": 5, "magnetic_order": "antiferromagnetic", "kind_of_order_is_decided_in_this_method": false}, "notes_on_the_results": {"notes": ["Of the 3.93 that the ions add to the mean permittivity, 1.26 comes from the vibration at 196 cm⁻¹ (kinetic energy 61% Cl, 28% Mn and 11% Na), 0.66 from that at 114 cm⁻¹ (70% Cl and 23% Mn) and 0.56 from that at 186 cm⁻¹ (73% Cl and 20% Na). The lowest vibration that adds 0.1 or more is at 106 cm⁻¹ (79% Cl and 16% Na), and adds 0.52. The polar vibrations' mean frequency, weighted by what each adds and taken over inverse squares, is 149 cm⁻¹.", "The lowest optical vibration's kinetic energy is 43% Cl, 40% Mn and 18% Na, and the highest one's 80% Cl and 16% Mn.", "The structure's symmetry forbids piezoelectricity.", "For comparison, the crystal was relaxed again and calculated wholly in PBEsol, with a U of 3.9 eV on Mn. Its volume there is 0.7% smaller. Its gap on the k-mesh is then 4.21 eV. That gives a mean electronic permittivity of 3.01 and a static one of 7.15, with the lowest vibration at 81 cm⁻¹. That relaxation, and any run in PBEsol with phonons or Berry phases, count in this record's times, but not in its values.", "The remaining notes are on the crystal's structure and ground state.", "The magnetic order is undecided, since the lowest states are too close to rank with confidence."]}, "run_times": {"this_property": ["r²SCAN+U finite-difference Γ-point phonons with their ground state (20 atoms, 25 k-points, spin-polarised): 2.1 min on 16 vCPUs (AMD EPYC).", "r²SCAN+U single point with Berry-phase polarisation, 11 runs (20 atoms, 4×4×4 k-mesh, spin-polarised): 10 to 38 s each on 16 vCPUs, summing to 4.9 min.", "HSE06 single point (20 atoms, 16 k-points, spin-polarised): 29 s on 16 vCPUs (AMD EPYC).", "HSE06 DFPT permittivity and Born charges with their ground state (20 atoms, 16 k-points, further k-points of its own for the field's response, spin-polarised): 3.1 min on 32 vCPUs (Intel Xeon).", "PBEsol+U single point, 2 runs (20 atoms, spin-polarised): 8 s (25 k-points) and 27 s (98 k-points) on 4 vCPUs.", "PBEsol+U relaxation (20 atoms, 25 k-points, spin-polarised, 5 steps): 16 s on 4 vCPUs (Intel Xeon 6975P-C).", "PBEsol+U single point with band energies, 3 runs (20 atoms, 98 k-points, spin-polarised): from 22 s (bands at 15 k-points) to 67 s (bands at 51 k-points) on 4 vCPUs (Intel Xeon), summing to 2.3 min.", "PBEsol+U DFPT Γ-point phonons, permittivity and Born charges with their ground state (20 atoms, 25 k-points, further k-points of its own for the field's response, spin-polarised): 50 s on 16 vCPUs (AMD EPYC).", "Together these used 4.1 vCPU-hours."]}}